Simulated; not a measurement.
{"formula": "Sc5AuSb2", "space_group": "Pbam", "property": "relaxed structure and formation energy", "method": {"name": "r²SCAN", "program": "our DFT code", "known_error": "On compounds other than oxides and halides in our tests, it missed measured formation enthalpies by 0.06 eV per atom and volumes by 1.6% on average. Its competing phases and elements may have used any of our builds. Put on one zero, their energies agreed within 0.13 meV per atom in nine of ten, but about one magnetic run in fifty ended in another state."}, "notes": ["A learned potential took the relaxation's first steps, and DFT finished it. No distortion of lower symmetry was looked for, except any that an order of spins or orbitals brings, so the crystal may be unstable against one.", "The values with spin–orbit coupling rest on a further run, with no atom moved and the spins started along c. All the others leave it out. In our tests on six compounds, our DFT code and VASP differed by 0.01 eV per atom on average in the coupling's effect on the formation energy.", "The hull is built from a list of measured and predicted phases of these elements, in the same method. Most of those were relaxed by a learned potential and then loosely by DFT, which in a few left the potential's cell as it was.", "In our tests the cohesive energies of 22 transition metals missed by 0.4 eV per atom on average, and a compound carries its elements' errors in proportion.", "The states at the Fermi level are averaged over about 0.1 eV.", "A label such as Sc1 counts that element's sites, in the structure's order.", "The formation energy is relative to hcp Sc (ferromagnetic in r²SCAN, unlike the real metal; the moments lower that metal by about 40 meV per Sc atom), fcc Au and rhombohedral Sb.", "Our list of phases has no other structure of this formula, so none was compared.", "r²SCAN can give a metal moments that are too large, or that the real one lacks, and can choose the wrong order."], "caution": "Some of these results are doubtful; see the notes after them.", "values": {"formation_energy_eV_per_atom": -0.828, "energy_above_hull_meV_per_atom": 71, "cohesive_energy_eV_per_atom": 4.41, "band_gap_eV": 0.0, "states_at_fermi_level_per_eV_per_atom": 0.73, "unenhanced_sommerfeld_coefficient_mJ_per_K2_per_mol_of_atoms": 1.71, "density_g_per_cm3": 6.03, "volume_Å3_per_atom": 22.9, "magnetic_order": "ferromagnetic", "kind_of_order_is_decided_in_this_method": false, "net_moment_μB_per_formula_unit": 1.5, "formation_energy_with_spin_orbit_eV_per_atom": -0.844, "band_gap_with_spin_orbit_eV": 0.0, "states_at_fermi_level_with_spin_orbit_per_eV_per_atom": 0.7, "dimensions_of_bonding": 3, "is_polar": false, "nearest_neighbours_Å": {"Sc–Au": 2.71, "Sc–Sb": 2.98}, "neighbours": {"Sc1": "4 Sb at 2.98 Å and 8 Sc (4 at 3.25, 2 at 3.41 and 2 at 3.52 Å)", "Sc2": "1 Au at 2.71 Å, 4 Sb at 3.03 Å and 4 Sc (1 at 3.41, 2 at 3.48 and 1 at 3.52 Å)", "Sc3": "2 Au at 2.72 Å (108° apart), 3 Sb (1 at 3.02, 1 at 3.09 and 1 at 3.23 Å) and 5 Sc (1 at 3.19, 2 at 3.25 and 2 at 3.48 Å)", "Au": "6 Sc (2 at 2.71 and 4 at 2.72 Å) [octahedron, angles 72 to 108°]", "Sb": "9 Sc at 2.98 to 3.23 Å"}, "lowest_mixture_of_other_formulas": [{"formula": "Sc5Sb3", "space_group": "Pnma", "share_of_atoms": 0.667, "formation_energy_eV_per_atom": -0.973, "structure_is_from": "the Materials Project"}, {"formula": "Sc2Au", "space_group": "Pnma", "share_of_atoms": 0.25, "formation_energy_eV_per_atom": -0.715, "structure_is_from": "the Materials Project"}, {"formula": "ScAu", "space_group": "Cmcm", "share_of_atoms": 0.083, "formation_energy_eV_per_atom": -0.86, "structure_is_by_analogy": true}], "energy_above_that_mixture_meV_per_atom": 71}, "structure": {"cell": {"a": 7.352, "b": 11.32, "c": 4.402}, "sites": [["Sc", "2a", 0, 0, 0], ["Sc", "4g", 0.1571, 0.2833, 0], ["Sc", "4h", 0.1913, 0.5668, 0.5], ["Au", "2c", 0, 0.5, 0], ["Sb", "4h", 0.0687, 0.8279, 0.5]], "relaxed_in": "r²SCAN", "before_relaxation": {"source": "a calculated one from the Alexandria database", "space_group": "Pbam", "cell": {"a": 7.302, "b": 11.308, "c": 4.452}, "sites": [["Sc", "2a", 0, 0, 0], ["Sc", "4g", 0.1551, 0.2787, 0], ["Sc", "4h", 0.192, 0.5672, 0.5], ["Au", "2c", 0, 0.5, 0], ["Sb", "4h", 0.0727, 0.8287, 0.5]]}}, "notes_on_the_results": {"notes": ["The ScAu in the mixture lies 5 meV per atom below a measured form, which is in space group Pm-3m (COD 1510291).", "The magnetic order is undecided, since the lowest states are too close to rank with confidence."]}, "run_times": {"relaxation_and_ground_state": ["The learned potential PET-MAD, first guess at the structure, which DFT may not use (16 atoms): 11 s on 4 vCPUs (AMD EPYC).", "Our DFT code, r²SCAN single point, 2 runs (16 atoms): 24 s (96 k-points, light settings) and 41 s (30 k-points, spin-polarised) on 4 vCPUs (Intel Xeon).", "Our DFT code, r²SCAN single point, 14 runs (spin-polarised): from 14 s (16 atoms, 96 k-points, light settings) to 5.8 min (32 atoms, 144 k-points) on 16 vCPUs, summing to 18 min.", "Our DFT code, r²SCAN relaxation, 3 runs (spin-polarised, 5 steps): from 51 s (16 atoms, 120 k-points) to 2.6 min (32 atoms, 60 k-points) on 16 vCPUs (Intel Xeon), summing to 5.8 min.", "Our DFT code, r²SCAN single point with band energies (16 atoms, 288 k-points, bands at 147 k-points, spin-polarised): 93 s on 16 vCPUs (Intel Xeon).", "Our DFT code, r²SCAN single point with density of states (16 atoms, 72 k-points, 576-point k-mesh for the density of states, spin-polarised): 38 s on 16 vCPUs (Intel Xeon).", "Our DFT code, r²SCAN+SOC single point with density of states (16 atoms, 72 k-points, 576-point k-mesh for the density of states): 2.2 min on 16 vCPUs (Intel Xeon).", "Together these used 7.5 vCPU-hours."]}}